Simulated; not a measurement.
{"series": "Films of melt-quenched TaN between two crystals of NiSi(010)", "what_changes": "the film's thickness", "about": "These values are gathered from the members' own records, and the series may have further members that aren't given here. A pair of members is compared in the methods that have both. The methods disagree on it if two put it in opposite orders, each by more than any stated margin, and it's otherwise too close to tell if one is within that margin. Signs are counted likewise. A percentage is null where the mean size is within the margin. Agreement between methods doesn't show that they're right.", "quantities": [{"quantity": "the specific resistance at 300 K, in fΩ m²", "methods_and_checks": ["Landauer transmission at zero bias between perfect leads, by plane-wave DFT, with every method on one structure. The value is 1/G − (1/G₁ + 1/G₂)/2, where G₁ and G₂ are the ballistic conductances of the two leads alone. Each quenched film is another random sample. In our first ten, a film's three samples spanned a median 19% in resistance, and 5% (but up to 42%) in rigid work. So a difference of that size between members may be chance, however well the methods agree on it. This method missed its lab check. On sharp joins of 27 pairs of elemental metals, the main method differed from the resistances measured in cold, mostly sputtered multilayers by a factor of 1.8 on average, with 16 too high, and several off by over threefold. A magnet counted by a quarter of the sum of its two spins' resistances. Without the 4 pairs that mix most in those samples the mean factor was 1.6. Where two pairs' measurements differ by over 75%, it ordered them rightly 83% of the time. Through a layer of h-BN it was many orders of magnitude under the one measurement, whose transferred sheet may not have been in clean contact. We found no usable measurement for a conducting liner, a residue or a compound's join."], "members": [{"member": "about 5 Å of melt-quenched TaN", "note": "The film is disordered, apart from any layering: in its most ordered slice of 16 heavy atoms, the strongest Bragg peak off the normal has 0.68 of a lattice's amplitude, against 0.64 for random places. Of its 18 N atoms, the lower lead bonds to 4 and the upper to 3. So its formula is only what was put in, and its own metal has less N to itself than in bulk TaN. Other samples, in r²SCAN: 4.08 (0.03 J/m² higher) and 4.4 (0.05 J/m² higher).", "r²SCAN": 4.49, "PBEsol": 3.99, "LAK": 4.93}, {"member": "about 10 Å of melt-quenched TaN", "note": "The film is disordered, apart from any layering: in its most ordered slice of 16 heavy atoms, the strongest Bragg peak off the normal has 0.75 of a lattice's amplitude, against 0.71 for random places. Of its 36 N atoms, the lower lead bonds to 1 and the upper to 4. Other samples, in r²SCAN: 5.63 (0.17 J/m² higher) and 5.42 (0.29 J/m² higher).", "r²SCAN": 5.51, "PBEsol": 5.12, "LAK": 5.85}], "agreement": {"margin": 0.02, "all methods": {"on_each_member's_sign": {"agree": 2, "disagree": 0}, "on_each_pair's_order": {"agree": 1, "disagree": 0}}, "PBEsol against r²SCAN": {"on_each_member's_sign": {"agree": 2, "disagree": 0}, "on_each_pair's_order": {"agree": 1, "disagree": 0}, "mean_difference": -0.445, "mean_absolute_difference_as_percent_of_the_mean_size": 8.9, "mean_absolute_difference_in_changes_between_members_as_percent_of_their_mean_size": 10.8}, "LAK against r²SCAN": {"on_each_member's_sign": {"agree": 2, "disagree": 0}, "on_each_pair's_order": {"agree": 1, "disagree": 0}, "mean_difference": 0.39, "mean_absolute_difference_as_percent_of_the_mean_size": 7.8, "mean_absolute_difference_in_changes_between_members_as_percent_of_their_mean_size": 9.8}}}, {"quantity": "the least rigid work of separation that was found, in J/m²", "methods_and_checks": ["Plane-wave DFT, at 0 K, with the other methods as single points. Each quenched film is another random sample. In our first ten, a film's three samples spanned a median 19% in resistance, and 5% (but up to 42%) in rigid work. So a difference of that size between members may be chance, however well the methods agree on it. The stack is parted at the weakest rigid cut that was found, which may run through the film, along one of its faces or just inside a lead. The rigid work of separation leaves each half's atoms as they were. Works of adhesion missed our lab check, on 12 similar pairs, nearly all with Cu. Clean cells at 0 K differed from the measurements, most of which were made hot, by 99% of their size on average (10 too high)."], "members": [{"member": "about 5 Å of melt-quenched TaN", "note": "The film is disordered, apart from any layering: in its most ordered slice of 16 heavy atoms, the strongest Bragg peak off the normal has 0.68 of a lattice's amplitude, against 0.64 for random places. Of its 18 N atoms, the lower lead bonds to 4 and the upper to 3. So its formula is only what was put in, and its own metal has less N to itself than in bulk TaN. The cut parts the whole film cleanly from the upper lead. Other samples, in r²SCAN: 3.97 and 3.56.", "r²SCAN": 3.49, "PBEsol": 3.63, "RPBE": 2.86}, {"member": "about 10 Å of melt-quenched TaN", "note": "The film is disordered, apart from any layering: in its most ordered slice of 16 heavy atoms, the strongest Bragg peak off the normal has 0.75 of a lattice's amplitude, against 0.71 for random places. Of its 36 N atoms, the lower lead bonds to 1 and the upper to 4. The cut parts the whole film cleanly from the upper lead. Other samples, in r²SCAN: 3.32 and 3.96.", "r²SCAN": 3.51, "PBEsol": 3.67, "RPBE": 2.87}], "agreement": {"margin": 0.05, "all methods": {"on_each_member's_sign": {"agree": 2, "disagree": 0}, "on_each_pair's_order": {"agree": 0, "disagree": 0, "too_close_to_tell": 1}}, "PBEsol against r²SCAN": {"on_each_member's_sign": {"agree": 2, "disagree": 0}, "on_each_pair's_order": {"agree": 0, "disagree": 0, "too_close_to_tell": 1}, "mean_difference": 0.15, "mean_absolute_difference_as_percent_of_the_mean_size": 4.3, "mean_absolute_difference_in_changes_between_members_as_percent_of_their_mean_size": null}, "RPBE against r²SCAN": {"on_each_member's_sign": {"agree": 2, "disagree": 0}, "on_each_pair's_order": {"agree": 0, "disagree": 0, "too_close_to_tell": 1}, "mean_difference": -0.635, "mean_absolute_difference_as_percent_of_the_mean_size": 18.1, "mean_absolute_difference_in_changes_between_members_as_percent_of_their_mean_size": null}}}]}